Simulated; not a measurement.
{"formula": "Sr3Rh2O7", "space_group": "I4/mmm", "property": "electric field gradients and quadrupole couplings", "method": {"name": "r²SCAN", "program": "dft", "known_error": "In our tests on 74 crystals, none a known magnet or with a U, 83 quadrupole couplings lay typically 10% from the measured ones, but small ones can be far off, and in four salts with nearly degenerate d orbitals Fe's Mössbauer splittings were mostly 1.6 to 3 times too large."}, "notes": ["The gradients are for atoms at rest. Vzz is the tensor's principal value of largest size. A coupling is the size of eQVzz/h, for the isotope's tabulated quadrupole moment Q (Stone, IAEA, INDC(NDS)-0833, 2021). A site's number counts its element's sites in the structure's order.", "The gradients are those of the magnetic state, whose order, uneven filling of the orbitals or slight distortion can give a site a gradient or an asymmetry that the structure's symmetry forbids. Where it makes a site's atoms differ, the largest is given. An NQR line leaves out the hyperfine field of that order, which would split it.", "The remaining notes are on the crystal's structure and ground state.", "Without a U, r²SCAN can turn an insulating oxide or halide with moments into a metal.", "r²SCAN can give a metal moments that are too large, or that the real one lacks, and can choose the wrong order."], "caution": "Some of these results are doubtful; see the notes after them.", "structure": {"cell": {"a": 3.902, "c": 20.579}, "sites": [["Sr", "2a", 0, 0, 0], ["Sr", "4e", 0, 0, 0.1846], ["Rh", "4e", 0, 0, 0.4007], ["O", "2b", 0, 0, 0.5], ["O", "4e", 0, 0, 0.3032], ["O", "8g", 0, 0.5, 0.0974]], "relaxed_in": "r²SCAN", "starting_structure": "a calculated one from the Alexandria database"}, "values": {"sites": {"Sr1": {"Vzz_1e21_V_per_m2": 2.64, "asymmetry": 0.0, "isotope": "87Sr", "quadrupole_coupling_size_MHz": 19.4, "highest_NQR_line_MHz": 3.24}, "Sr2": {"Vzz_1e21_V_per_m2": -3.38, "asymmetry": 0.0, "isotope": "87Sr", "quadrupole_coupling_size_MHz": 25.0, "highest_NQR_line_MHz": 4.16}, "Rh": {"Vzz_1e21_V_per_m2": -3.3, "asymmetry": 0.0}, "O1": {"Vzz_1e21_V_per_m2": 15.1, "asymmetry": 0.0, "Vzz_axis": "along c (towards a neighbouring Rh)", "isotope": "17O", "quadrupole_coupling_size_MHz": 9.35, "highest_NQR_line_MHz": 2.8}, "O2": {"Vzz_1e21_V_per_m2": 11.0, "asymmetry": 0.0, "Vzz_axis": "along c (towards a neighbouring Rh)", "isotope": "17O", "quadrupole_coupling_size_MHz": 6.83, "highest_NQR_line_MHz": 2.05}, "O3": {"Vzz_1e21_V_per_m2": 13.6, "asymmetry": 0.02, "Vzz_axis": "at right angles to c (towards a neighbouring Rh)", "isotope": "17O", "quadrupole_coupling_size_MHz": 8.44, "highest_NQR_line_MHz": 2.53}}}, "ground_state": {"method": "r²SCAN", "program": "dft", "energy_above_hull_meV_per_atom": 36, "magnetic_order": "ferromagnetic", "kind_of_order_is_decided_in_this_method": false}, "notes_on_the_results": {"notes": ["By Löwdin's projections, O1's p orbital along the axis of Vzz holds 1.42 electrons, and the two across it 1.78 each on average; O2's p orbital along the axis of Vzz holds 1.45 electrons, and the two across it 1.74 each on average; O3's p orbital along the axis of Vzz holds 1.43 electrons, and the two across it 1.74 each on average. These counts move charge from anions to cations, so they compare only between sites with like neighbours, and to about 0.03 electron. In our tests such counts followed large changes of a gradient, but not always those of about 10%.", "At Sr1, Sr2 and Rh, a coarser mesh of k-points may change the gradient by up to a quarter, or by 0.04 × 10²¹ V/m² where it is small.", "The remaining notes are on the crystal's structure and ground state.", "Another structure of this formula, one from the Materials Project in space group Ccce, lies 27 meV per atom below the crystal.", "The magnetic order is undecided, since the lowest states are too close to rank with confidence.", "The ground state leaves out spin–orbit coupling, which is strong on Rh, and can change or remove the moments, and with them the order and any gap."]}, "run_times": {"this_property": ["r²SCAN single point with electric field gradients, 2 runs (12 atoms, spin-polarised): 24 s (675 k-points) and 27 s (1,152 k-points) on 16 vCPUs (AMD EPYC).", "r²SCAN single point (12 atoms, 784 k-points, spin-polarised): 24 s on 16 vCPUs (AMD EPYC).", "Together these used 20 vCPU-minutes."]}}